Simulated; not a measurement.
{"formula": "Sr2GaSbAs", "space_group": "P2_1/m", "property": "Mössbauer parameters", "of": {"nucleus": "121Sb"}, "method": {"name": "r²SCAN+rVV10", "program": "dft", "known_error": "In our tests its isomer shifts missed 16 measured ones by 0.5 mm/s on average, and its quadrupole couplings missed 83 measured ones of various elements, three of them Sb's, by 10% in the median."}, "notes": ["The parameters are for atoms at rest. Velocities are for the γ ray of 37.13 keV. The coupling is eQVzz, for the ground level's tabulated quadrupole moment Q of −543 mb (Stone, IAEA, INDC(NDS)-0833, 2021).", "The isomer shift is against InSb, from the density at the nucleus by a straight line that is fitted to the measured shifts of 16 sites. In our tests that line put InSb itself at +0.47 mm/s, and not at zero. How well it ranks similar crystals hasn't been tested.", "Spin–orbit coupling is left out, which can move the gradients at and beside Sb. In our tests it moved some heavy elements' by next to nothing, and Bi's in Bi₂Se₃ by over half.", "Where the asymmetry is near 1, the signs and Vzz's axis say little."], "values": {"sites": {"Sb": {"isomer_shift_mm_per_s": 0.28, "quadrupole_coupling_mm_per_s": 6.79, "Vzz_1e21_V_per_m2": -15.5, "asymmetry": 0.96, "Vzz_axis": "at 80° to its shortest bond (to Ga)"}}}, "structure": {"cell": {"a": 7.442, "b": 4.428, "c": 9.806, "beta": 107.13}, "sites": [["Sr", "2e", 0.2118, 0.25, 0.4032], ["Sr", "2e", 0.2407, 0.25, 0.9842], ["Ga", "2e", 0.5047, 0.25, 0.7721], ["Sb", "2e", 0.7061, 0.25, 0.3098], ["As", "2e", 0.8353, 0.25, 0.814]], "relaxed_in": "r²SCAN+rVV10", "starting_structure": "a calculated one from the Alexandria database"}, "ground_state": {"method": "r²SCAN+rVV10", "program": "dft", "energy_above_hull_meV_per_atom": 120, "magnetic_order": "none"}, "notes_on_the_results": {"notes": ["By Löwdin's projections, Sb's valence shell holds 1.49 s and 3.61 p electrons, of which the p orbital along the axis of Vzz holds 1.35 electrons, and the two across it 1.13 each on average. These counts move charge from anions to cations, so they compare only between sites with like neighbours, and to about 0.03 electron. In our tests such counts followed large changes of a gradient, but not always those of about 10%. In a few test crystals an s electron was worth about −19 mm/s of shift, and a p electron +1."]}, "run_times": {"this_property": ["r²SCAN+rVV10 single point with electric field gradients, 2 runs (10 atoms): 29 s (630 k-points) and 52 s (1,260 k-points) on 16 vCPUs.", "r²SCAN+rVV10 single point (10 atoms, 280 k-points): 20 s on 16 vCPUs (AMD EPYC).", "Together these used 27 vCPU-minutes."]}}